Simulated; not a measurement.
{"formula": "Zn4Ga4Al", "space_group": "I4/mmm", "property": "optical response and colour of a metal", "method": {"name": "r²SCAN", "program": "dft", "known_error": "In our tests on 21 metals, its reflectance near 633 nm missed the measured one by 4 percentage points in the median, but by 19 to 28 in copper, TiN and AuAl₂, and in an earlier test by 38 in VN."}, "notes": ["The spectrum is that of independent particles, without local fields or spin–orbit coupling. The free electrons' damping isn't calculated, but taken as 0.1 eV. The transitions between bands are smeared by 0.1 eV, and their lifetimes, which would smooth peaks and dips, are left out.", "A reflectance is a flat surface's at normal incidence, and the colour is that of its mirror reflection in daylight. They and ε are means over polarisations. The film is free-standing and has that mean ε, and the sunlight is AM1.5G. The sphere is far smaller than the wavelength, and a value for a range is a mean over photon energy. The dip is the lowest clear local minimum from 390 to 750 nm, and its place is only rough.", "The lowest plasmon is taken as the first energy at which ε₁ rises through zero with an ε₂ under 2, or under 5 if that zero is sharp. The strongest peak of energy loss can lie far higher. Over 8 eV ε₁ often grazes zero, so the plasmon can be many eV wide, and another zero could have counted. Its energy hasn't been tested against measurement."], "structure": {"cell": {"a": 8.552, "c": 3.906}, "sites": [["Zn", "8i", 0.341, 0, 0], ["Ga", "8h", 0.3322, 0.3322, 0], ["Al", "2a", 0, 0, 0]], "relaxed_in": "r²SCAN", "starting_structure": "a calculated one from the Alexandria database"}, "values": {"unscreened_plasma_energy_of_free_electrons_eV": 10.77, "least_unscreened_plasma_energy_over_polarisations_eV": 10.64, "polarisation_of_plasmon_and_onset": "none, as they are those of the mean ε", "lowest_plasmon_eV": 13.67, "interband_onset_eV": null, "reflectance_percent": {"450 nm": 90, "550 nm": 88, "633 nm": 86, "650 nm": 85}, "permittivity_at_633_nm": {"ε1": -47, "ε2": 31}, "dip_in_reflectance": {"wavelength_nm": 690, "reflectance_percent": 85}, "interband_ε2": {"0.5 eV": 215, "0.75 eV": 89, "1 eV": 46, "1.25 eV": 33, "1.5 eV": 31, "2 eV": 28, "3 eV": 6.6, "5 eV": 1.1}, "plasmonic_quality_−ε1/ε2_at_633_nm": 1.5, "colour_CIELAB": {"L*": 95, "a*": -1, "b*": -2, "C*": 2}, "sunlight_absorbed_by_an_opaque_piece_percent": 10, "daylight_through_a_10_nm_film_percent": 8, "width_of_hyperbolic_range_eV": 0.0, "absorption_of_a_small_sphere_in_water_um2_per_um3": {"400 to 700 nm": 2.9, "700 to 1350 nm": 0.94}, "mean_interband_ε2_from_800_to_2500_nm": 71}, "ground_state": {"method": "r²SCAN", "program": "dft", "energy_above_hull_meV_per_atom": 95, "magnetic_order": "none"}, "notes_on_the_results": {"notes": ["The free electrons' plasma energy is 10.77 eV (10.6 across c and 11.0 along c). With the transitions between bands, the lowest plasmon lies at 13.67 eV, where the mean ε₁ rises through zero and ε₂, with the free electrons' part, is 0.34.", "The mean ε₂ of the transitions between bands is already over 1 at 0.3 eV, the lowest energy that is looked at, so no onset is given. A clear window, in which it stays under 1 just above the plasmon, is looked for only where the plasmon lies under 5 eV.", "At 633 nm, depending on the polarisation, it reflects 89% across c and 80% along c, a contrast of 9 points.", "The absorption of a small sphere of it in water has no strong, clear peak between 0.5 and 5 eV, but rises to 26 μm² per μm³ by 5 eV. The sphere's plasmon needs ε₁ near −3.5 and a small ε₂."]}, "run_times": {"this_property": ["r²SCAN single point with independent-particle optics (9 atoms, 375 k-points, 98 bands, k·p interpolation between the k-points): 64 s on 4 vCPUs (AMD EPYC)."]}}